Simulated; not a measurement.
{"formula": "Rb3CoF6", "space_group": "C2/m", "property": "refractive index and optical absorption", "method": {"name": "r²SCAN+U by independent particles, moved to HSE06's gap, without excitons, local fields, phonons or spin–orbit coupling", "program": "dft", "known_error": "We have no test on magnets, and in our tests on 54 other crystals with direct gaps over 1.2 eV, it missed the refractive index measured below the gap by 3% on average."}, "notes": ["In a magnet one shift for all transitions is crude, and those within an ion's own shell, which colour many such crystals, are missing.", "The onsets share the error of HSE06's gap. In our tests on 44 magnetic insulators of 3d metals, HSE06 missed the measured gap, mostly an edge of absorption, by 0.7 eV on average, and was usually too wide.", "The remaining notes are on the crystal's structure and ground state.", "In our tests on five chlorides and bromides, the gap in r²SCAN with a U was up to 1.5 eV too narrow. We have tested no fluoride, whose gap may be several eV too narrow.", "r²SCAN+U can choose the wrong magnetic order, or give one to a crystal that really has none.", "With a U, an order of the d orbitals can distort a crystal far more than it really does."], "caution": "Some of these results are doubtful; see the notes after them.", "values": {"refractive_index_at_long_wavelengths": 1.47, "electronic_permittivity": 2.17, "refractive_index_at_589_nm": 1.49, "refractive_index_at_589_nm_by_polarisation": {"at 47° from a": 1.48, "along b": 1.49, "at 14° from c": 1.49}, "birefringence_at_long_wavelengths": 0.014, "birefringence_at_589_nm": 0.015, "abbe_number": 48, "onset_of_direct_absorption_at_1_per_μm_eV": 4.29, "onset_above_band_gap_eV": 0.1, "onset_of_direct_absorption_at_10_per_μm_eV": 5.47, "direct_absorption_at_589_nm_per_μm": 0, "efficiency_of_an_ideal_solar_cell_0.5_μm_thick_by_direct_absorption_percent": 0.0}, "structure": {"cell": {"a": 10.782, "b": 6.225, "c": 6.488, "beta": 123.04}, "sites": [["Rb", "2a", 0, 0, 0], ["Rb", "4i", 0.2416, 0, 0.7348], ["Co", "2d", 0, 0.5, 0.5], ["F", "4i", 0.2958, 0, 0.2163], ["F", "8j", 0.0475, 0.2803, 0.3483]], "relaxed_in": "r²SCAN+U (U = 2.3 eV on Co)", "starting_structure": "a calculated one from the Materials Cloud three-dimensional crystals database, as copied in the data set Massive Atomic Diversity"}, "ground_state": {"method": "r²SCAN+U", "program": "dft", "energy_above_hull_meV_per_atom": 0, "magnetic_order": "antiferromagnetic"}, "notes_on_the_results": {"notes": ["Every transition is moved up by 1.61 eV, which makes the least direct gap 4.19 eV, as in HSE06. That is also its band gap.", "The transition across r²SCAN+U's least direct gap is forbidden or nearly so: its Kane energy 2|p|²/m is under 0.01 eV. No transition at that point up to 3.0 eV higher has a mean Kane energy of 1 eV.", "Some polarisation reaches 1 per μm at 4.26 eV, but from 4.34 to 5.08 eV none does, and only at 5.36 eV do they all. The first polarisation lies nearly perpendicular to the bc plane and the last along b, 90° apart. In between, the strongest absorption falls back to 0.00 per μm, at 4.79 eV.", "Up to 11 eV, the mean ε₂, smoothed, has peaks of 1.9 at 5.6 eV, 0.95 at 6.8 eV, 2.1 at 8.0 eV and 0.92 at 9.0 eV.", "A weaker band lies below the main absorption, and the onset at 1 per μm may be either's.", "The remaining notes are on the crystal's structure and ground state.", "The crystal's relaxation began in space group Fm-3m with 10 atoms in the primitive cell, and didn't keep that symmetry."]}, "run_times": {"this_property": ["HSE06 single point with band energies (20 atoms, 24 k-points, bands at 3 k-points, spin-polarised): 64 s on 16 vCPUs (AMD EPYC).", "r²SCAN+U single point with independent-particle optics, 2 runs (20 atoms, 108 k-points, spin-polarised): 30 s (1 k-point for the optics, 45 empty bands) and 11 min (82 empty bands) on 16 vCPUs (AMD EPYC).", "Together these used 3.4 vCPU-hours."]}}